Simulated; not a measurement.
{"formula": "CoGeF6", "space_group": "R-3", "property": "phonon spectrum", "method": {"name": "harmonic phonons by finite displacements in r²SCAN+U", "program": "The DFT code for the forces and phonopy 4.13 for the interpolation, with our own scripts for the force constants and sums", "known_error": "In our tests of r²SCAN on magnetic insulators, mostly with a U, the highest optical frequency at Γ, without any longitudinal shift, was typically 1% from the measured one and at worst 35% (17 crystals), and the entropy, which lacks the spins' part, up to 22% too low (4)."}, "notes": ["The force constants are from frozen waves at 4 distinct wavevectors, on a superlattice that is at least 9 Å across.", "The LO–TO splitting is from Born charges and ε∞ found by perturbation theory with PBEsol+U, on the crystal as relaxed in PBEsol+U, with a U of 3.32 eV on Co, so the longitudinal modes and the highest frequency are less sure than the rest.", "The optical frequencies at Γ are without the shift of the longitudinal modes.", "On a superlattice under 10 Å across the displacements may be off by 5% or more, since it has few of the long waves on which they rest.", "The sums over the modes are given whether or not the crystal survives to each temperature, and leave out anharmonicity, thermal expansion and the spins' part.", "An instability between the calculated wavevectors could be missed, as could a weak one to a uniform strain.", "The Debye temperature is that of a Debye spectrum with the same mean frequency, and can lie far from the usual one, which rests on the sound waves.", "The dispersion's lines are in the reciprocal axes of the conventional cell, and run from Γ up to the wave that doubles the primitive cell. A point with * is interpolated, which is least sure for the lowest branches, and can make a real mode imaginary. At ζ = 0 the longitudinal modes have their shift for that direction. On a superlattice under 10 Å across, a low mode with * can be off by half or more, as one was in our test of HfVGe.", "Wavevectors q are in the reciprocal axes of the conventional cell.", "The remaining notes are on the crystal's structure and ground state.", "In our tests on five chlorides and bromides, the gap in r²SCAN with a U was up to 1.5 eV too narrow. We have tested no fluoride, whose gap may be several eV too narrow.", "r²SCAN+U can choose the wrong magnetic order, or give one to a crystal that really has none."], "values": {"has_imaginary_modes": false, "highest_frequency_cm-1": 689, "optical_frequencies_at_gamma_cm-1": [137, 137, 179, 191, 191, 213, 238, 238, 278, 324, 342, 342, 349, 370, 370, 468, 468, 592, 598, 598, 656], "highest_longitudinal_frequency_at_gamma_cm-1": 686, "frequencies_at_zone_boundary_cm-1": {"q = (0, 1/2, 1)": [70, 81, 112, 129, 140, 177, 181, 191, 196, 234, 251, 292, 295, 325, 346, 362, 389, 419, 468, 575, 595, 599, 607, 640], "q = (1/2, 0, 1/2)": [101, 110, 117, 117, 121, 149, 203, 214, 214, 235, 268, 282, 311, 318, 353, 354, 372, 385, 493, 501, 576, 581, 653, 678], "q = (0, 0, 3/2)": [110, 110, 112, 112, 139, 153, 215, 215, 226, 226, 261, 285, 339, 347, 347, 352, 352, 354, 498, 498, 579, 579, 652, 689]}, "dispersion_cm-1": {"(ζ, 0, 0)": {"ζ = 0": [0, 0, 0, 137, 137, 179, 191, 199, 213, 238, 263, 278, 324, 342, 342, 349, 370, 407, 468, 468, 592, 598, 656, 681], "ζ = 3/8*": [73, 88, 116, 120, 126, 164, 192, 205, 220, 237, 256, 285, 311, 327, 341, 360, 369, 401, 483, 499, 581, 592, 652, 671], "ζ = 3/4*": [66, 107, 117, 125, 139, 155, 188, 215, 225, 235, 255, 283, 312, 337, 343, 360, 370, 387, 494, 500, 580, 598, 649, 667], "ζ = 9/8*": [73, 89, 120, 126, 130, 163, 198, 206, 227, 239, 250, 294, 318, 342, 346, 356, 362, 378, 482, 503, 584, 590, 651, 679], "ζ = 3/2": [70, 81, 112, 129, 140, 177, 181, 191, 196, 234, 251, 292, 295, 325, 346, 362, 389, 419, 468, 575, 595, 599, 607, 640]}, "(ζ, ζ, 0)": {"ζ = 0": [0, 0, 0, 137, 137, 179, 191, 199, 213, 238, 263, 278, 324, 342, 342, 349, 370, 407, 468, 468, 592, 598, 656, 681], "ζ = 1/6*": [48, 82, 91, 122, 132, 176, 184, 205, 219, 234, 271, 276, 315, 323, 350, 357, 363, 405, 480, 487, 582, 598, 654, 673], "ζ = 1/4*": [70, 109, 114, 121, 132, 158, 180, 204, 229, 230, 268, 279, 308, 321, 342, 356, 376, 403, 495, 497, 577, 599, 650, 663], "ζ = 1/3*": [86, 101, 112, 133, 141, 148, 182, 191, 230, 235, 255, 280, 305, 326, 338, 354, 392, 401, 488, 521, 583, 601, 645, 647], "ζ = 1/2": [70, 81, 112, 129, 140, 177, 181, 191, 196, 234, 251, 292, 295, 325, 346, 362, 389, 419, 468, 575, 595, 599, 607, 640]}, "(0, 0, ζ)": {"ζ = 0": [0, 0, 0, 137, 137, 191, 191, 210, 213, 238, 238, 324, 328, 342, 342, 350, 370, 370, 468, 468, 598, 598, 656, 686], "ζ = 3/8*": [35, 35, 48, 135, 135, 192, 192, 194, 229, 239, 239, 317, 331, 342, 342, 351, 368, 368, 472, 472, 595, 595, 655, 687], "ζ = 3/4*": [66, 66, 90, 131, 131, 177, 197, 197, 238, 238, 243, 306, 334, 343, 343, 353, 362, 362, 482, 482, 589, 589, 654, 688], "ζ = 9/8*": [92, 92, 123, 124, 124, 163, 206, 206, 233, 233, 255, 293, 338, 345, 345, 354, 356, 356, 493, 493, 582, 582, 653, 689], "ζ = 3/2": [110, 110, 112, 112, 139, 153, 215, 215, 226, 226, 261, 285, 339, 347, 347, 352, 352, 354, 498, 498, 579, 579, 652, 689]}}, "density_of_states": {"bin_width_cm-1": 40, "percent_of_modes": [0, 3, 9, 11, 8, 10, 5, 7, 12, 7, 2, 2, 5, 1, 8, 1, 7, 0]}, "mean_frequency_cm-1": 320, "mean_frequency_by_element_cm-1": {"Co": 215, "Ge": 316, "F": 338}, "debye_temperature_of_the_mean_frequency_K": 614, "widest_gap_cm-1": 48, "branch_groups": [{"branches": 18, "range_cm-1": [0, 419], "kinetic_energy_percent": {"F": 71, "Co": 16, "Ge": 13}}, {"branches": 6, "range_cm-1": [467, 689], "kinetic_energy_percent": {"F": 88, "Ge": 11}}], "zero_point_energy_meV_per_atom": 59.5, "vibrational_free_energy_meV_per_atom": {"50 K": 59, "100 K": 58, "200 K": 47, "298 K": 29, "600 K": -64, "1000 K": -244}, "vibrational_entropy_J_per_K_mol_atoms": {"50 K": 1.4, "100 K": 5.4, "200 K": 14.1, "298 K": 21.4, "600 K": 36.8, "1000 K": 49.0}, "isochoric_heat_capacity_J_per_K_mol_atoms": {"50 K": 3.2, "100 K": 8.8, "200 K": 16.3, "298 K": 20.0, "600 K": 23.5, "1000 K": 24.4}, "isochoric_specific_heat_at_298_K_J_per_g_K": 0.651, "mean_on_site_force_constant_N_per_m": {"Co": 196, "Ge": 590, "F": 163}, "rms_displacement_along_one_axis_at_298_K_Å": {"Co": 0.085, "Ge": 0.077, "F": 0.108}, "rms_displacement_along_one_axis_at_0_K_Å": {"Co": 0.042, "Ge": 0.036, "F": 0.062}, "rms_displacement_by_axis_at_298_K_Å": {"Co": {"c": 0.086, "perpendicular to c": 0.085}, "Ge": {"c": 0.074, "perpendicular to c": 0.079}, "F": {"c": 0.11, "perpendicular to c": 0.108}}}, "structure": {"cell": {"a": 4.989, "c": 13.224}, "sites": [["Co", "3a", 0, 0, 0], ["Ge", "3b", 0, 0, 0.5], ["F", "18f", 0.0256, 0.386, 0.2452]], "relaxed_in": "r²SCAN+U (U = 2.3 eV on Co)", "starting_structure": "a calculated one, made by putting other elements into a structure from the Materials Project or the Crystallography Open Database and relaxing it with the learned potential PET-OMat"}, "ground_state": {"method": "r²SCAN+U", "program": "dft", "energy_above_hull_meV_per_atom": 0, "magnetic_order": "antiferromagnetic"}, "notes_on_the_results": {"notes": ["The zone's boundary is listed only where a wave doubles the cell. The softest mode there has 37% of its kinetic energy on F, 32% on Ge and 31% on Co.", "The forces are those of its calculated antiferromagnetic order at 0 K."]}, "run_times": {"this_property": ["r²SCAN+U single point (16 atoms, 64 k-points, spin-polarised): 18 s on 4 vCPUs (AMD EPYC).", "r²SCAN+U single point, 42 runs (spin-polarised): from 11 s (16 atoms, 64 k-points) to 29 s (32 atoms, 32 k-points) on 16 vCPUs (AMD EPYC), summing to 14 min.", "PBEsol+U single point, 4 runs (16 atoms, spin-polarised): from 5 s (49 k-points) to 8 s (32 k-points, light settings) on 4 vCPUs (AMD EPYC), summing to 28 s.", "PBEsol+U single point (16 atoms, 242 k-points, spin-polarised): 9 s on 16 vCPUs (AMD EPYC).", "PBEsol+U search for the lowest filling of the orbitals, 2 runs (16 atoms, 16 k-points, spin-polarised, light settings): 4 to 24 s each on 4 vCPUs (AMD EPYC).", "PBEsol+U relaxation (16 atoms, 49 k-points, spin-polarised, 7 steps): 14 s on 4 vCPUs (AMD EPYC).", "PBEsol+U single point with band energies, 2 runs (16 atoms, 242 k-points, spin-polarised): 9 s (bands at 10 k-points) and 10 s (bands at 47 k-points) on 16 vCPUs (AMD EPYC).", "PBEsol+U DFPT permittivity and Born charges with their ground state (16 atoms, 49 k-points, spin-polarised): 76 s on 16 vCPUs (AMD EPYC).", "phonopy, phonon spectrum and thermal properties from given force constants (8 atoms): 6 s on 4 vCPUs (AMD EPYC).", "phonopy, phonon density of states from given force constants (8 atoms): 4 s on 4 vCPUs (AMD EPYC).", "phonopy, phonon dispersion from given force constants (8 atoms): 2 s on 4 vCPUs (AMD EPYC).", "Together these used 4.4 vCPU-hours."]}}